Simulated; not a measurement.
{"formula": "AlSiTe3", "space_group": "P-31m", "property": "one free layer's structure and bands, and the energy to peel it off the crystal", "method": {"name": "r²SCAN+rVV10, with HSE06 for the gap that is marked so", "program": "dft", "known_error": "In our tests its exfoliation energies lay within the wide scatter of measurements for three crystals and 35% under the one measurement for a fourth, the gaps of 11 monolayers were on average a fifth narrower than tunnelling spectra give on a substrate (which itself narrows them), and the ionisation energies of three dichalcogenides were within 0.15 eV of the usual values on a substrate, so that with the narrow gaps their affinities came out 0.4 to 0.6 eV too large, while wide-gap BN's ionisation energy was 1.5 eV too small. Those tests were all without HSE06."}, "notes": ["Here k is in the reciprocal vectors of the layer's cell.", "The layer's other figures leave out spin–orbit coupling.", "The shortest contact between the crystal's layers is Te–Te.", "The layer was relaxed with about 14 Å of vacuum between its images, keeping its symmetry, and wasn't tested for distortions or unstable vibrations. Its cell is converged to about 0.3% by its stress, with any steps made between relaxations in fixed cells.", "The space group and the ground state are the bulk crystal's, as are the sizes of the errors in the later notes, though their warnings about the method hold for the layer too.", "The remaining notes are on the crystal's structure and ground state.", "The gap in r²SCAN+rVV10 is typically 20 to 30% too narrow, by our tests.", "With spin–orbit coupling a gap in r²SCAN+rVV10 is usually too narrow, so it needn't be nearer the real one than the gap without."], "caution": "Some of these results are doubtful; see the notes after them.", "structure": {"free_layer": {"layer_group_in_its_standard_setting": "p-31m", "cell": {"a": 6.863, "b": 6.863, "gamma": 120.0}, "columns": ["element", "x", "y", "height_Å"], "atoms": [["Al", 0.3333, 0.6667, 0.0], ["Al", 0.6667, 0.3333, 0.0], ["Si", 0.0, 0.0, -1.141], ["Si", 0.0, 0.0, 1.141], ["Te", 0.0, 0.3546, -1.765], ["Te", 0.3546, 0.0, -1.765], ["Te", 0.6454, 0.6454, -1.765], ["Te", 0.0, 0.6454, 1.765], ["Te", 0.3546, 0.3546, 1.765], ["Te", 0.6454, 0.0, 1.765]], "relaxed_in": "r²SCAN+rVV10"}, "bulk_crystal": {"cell": {"a": 6.863, "c": 7.15}, "sites": [["Al", "2c", "1/3", "2/3", 0], ["Si", "2e", 0, 0, 0.1595], ["Te", "6k", 0.3541, 0, 0.2475]], "relaxed_in": "r²SCAN+rVV10", "starting_structure": "a calculated one from the Materials Project"}}, "values": {"exfoliation_energy_meV_per_Å2": 16.2, "exfoliation_energy_meV_per_atom": 66, "exfoliation_energy_from_a_better_stacking_meV_per_Å2": 16.8, "layer_band_gap_eV": 1.68, "layer_gap_is_direct": null, "layer_least_direct_gap_eV": 1.74, "layer_least_direct_gap_at": "a point near k = (0.35, 0.3)", "layer_band_gap_hse06_eV": 1.98, "layer_band_gap_with_spin_orbit_eV": 1.47, "layer_ionisation_energy_eV": 5.62, "layer_electron_affinity_eV": 3.94, "layer_magnetic_order": "none", "layer_thickness_between_outermost_nuclei_Å": 3.53, "layer_strain_when_freed_percent": 0.0, "layer_spacing_in_the_crystal_Å": 7.15, "shortest_contact_between_layers_Å": 4.13}, "ground_state": {"method": "r²SCAN+rVV10", "program": "dft", "energy_above_hull_meV_per_atom": 0, "magnetic_order": "none"}, "notes_on_the_results": {"notes": ["By an estimate from runs of rigid layers, the crystal would gain 0.6 meV/Å² by sliding its layers to another stacking.", "The layer's gap comes out indirect, with its valence top at a point 0.2 of the way from Γ to K and its conduction bottom at a point near k = (0.36, 0.28), but by under 0.1 eV, too little for the method to settle.", "In HSE06, by the DFT code, at the same positions and without spin–orbit coupling, the layer's gap is 1.98 eV, direct or nearly so. The crystal's gap in HSE06 is 1.69 eV.", "In the DFT code's r²SCAN+rVV10, the layer's gap is 1.47 eV with spin–orbit coupling and 1.68 eV without."]}, "run_times": {"this_property": ["r²SCAN+rVV10 single point, 9 runs (10 atoms): from 7 s (4×4×4 k-mesh) to 13 s (12 k-points, cell with vacuum) on 4 vCPUs (AMD EPYC), summing to 90 s.", "r²SCAN+rVV10 relaxation in a fixed cell, 2 runs (10 atoms, 16 k-points, cell with vacuum): 14 s (5 steps) and 15 s (4 steps) on 4 vCPUs (AMD EPYC).", "r²SCAN+rVV10 single point with band energies, 10 runs (10 atoms, cell with vacuum): from 10 s (16 k-points, bands at 31 k-points) to 24 s (12 k-points, bands at 104 k-points) on 16 vCPUs (AMD EPYC), summing to 2.6 min.", "HSE06 single point with band energies, 2 runs (10 atoms): 32 s (4×4×4 k-mesh, bands at 3 k-points) and 34 s (12 k-points, bands at 6 k-points, cell with vacuum) on 16 vCPUs (AMD EPYC).", "r²SCAN+rVV10+SOC single point with band energies, 2 runs (10 atoms, 12 k-points, cell with vacuum): 16 s (bands at 12 k-points) and 20 s (with a search for the band edges over many further k-points) on 16 vCPUs (AMD EPYC).", "Together these used 78 vCPU-minutes."]}}